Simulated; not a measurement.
{"formula": "Fe2As", "space_group": "P4/nmm", "property": "the elastic constants, and the bulk, shear and Young's moduli, in a hybrid", "method": {"name": "small strains in a hybrid, starting from the crystal as relaxed in HSEsol", "program": "dft", "run_in": "HSEsol", "in_general": "The crystal is strained slightly along each independent direction, in the hybrid that relaxed it and its own magnetic order. Each cell's atoms are relaxed on a coarse k-mesh, and r²SCAN's change of stress on a fine one corrects for that, except in a magnetic or correlated insulator, or where a strain nearly closes r²SCAN's gap. The moduli are Hill's means at 0 K. The DFT code relaxes the crystal and each strained cell's atoms, and gives the stresses. Our own scripts combine them and fit the constants.", "caveats": ["Those differ slightly, which adds to the error of any difference between the runs, and can by itself fail a check."]}, "caution": "Some of these results are doubtful; see the notes after them.", "structure": {"origin_choice": 2, "cell": {"a": 3.694, "c": 6.04}, "sites": [["Fe", "2a", 0.75, 0.25, 0], ["Fe", "2c", 0.25, 0.25, 0.3059], ["As", "2c", 0.25, 0.25, 0.7141]], "relaxed_in": "HSEsol", "starting_structure": "a measured one from the Crystallography Open Database"}, "values": {"bulk_modulus_in_GPa": null, "shear_modulus_in_GPa": null, "Young's_modulus_in_GPa": null}, "notes_on_the_results": {"notes": ["There are no reliable elastic constants in HSEsol. A strained cell lies 11.4 meV per atom higher than it would if its stress were linear in the strain, so the stresses give no reliable elastic constants. That can happen where a strain lets an open shell's orbitals or spins settle into another state, or where the crystal is near an instability.", "A linear fit to the stresses all the same gives, in GPa, C₁₁ = −107, C₁₂ = 364, C₁₃ = 90.4, C₃₃ = 91.9, C₄₄ = 32.0, C₆₆ = 44.3 (atoms relaxed under strains of about 2%, x along a and y in the plane of a and b). By those the crystal would be mechanically unstable. These numbers may be far off, and don't count as results."]}, "run_times": {"this_calculation": ["r²SCAN relaxation in a fixed cell for the elastic constants, 5 runs (6 atoms, 3,564 k-points, spin-polarised): from 87 s to 12 min (both of those: 4 steps) on 16 vCPUs, summing to 24 min.", "HSEsol relaxation in a fixed cell for the elastic constants, 5 runs (6 atoms, 128 k-points, spin-polarised): from 2.5 min (5 steps) to 12 min (6 steps) on 16 vCPUs, summing to 28 min.", "r²SCAN single point for the elastic constants, 9 runs (6 atoms, spin-polarised): from 7 s (128 k-points) to 16 s (216 k-points) on 4 vCPUs, summing to 96 s.", "r²SCAN single point for the elastic constants, 5 runs (6 atoms, 3,564 k-points, spin-polarised): 55 s to 2.3 min each on 16 vCPUs, summing to 6.6 min.", "HSEsol single point for the elastic constants, 4 runs (6 atoms, 216 k-points, spin-polarised): 2.0 to 3.8 min each on 16 vCPUs, summing to 12 min.", "Together these used 19 vCPU-hours."]}}